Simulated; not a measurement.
{"formula": "LiPoO2Br", "space_group": "P2_1/m", "property": "refractive index and optical absorption", "method": {"name": "r²SCAN with spin–orbit coupling, by independent particles, with the shift that would give HSE06's gap without the coupling, and without excitons, local fields or phonons", "program": "dft", "known_error": "In our tests it missed 15 measured gaps of compounds of Tl, Pb or Bi by 0.4 eV on average, mostly too low, and eight refractive indices were 4% too high."}, "notes": ["Each transition is smeared by 0.1 eV, which limits how well an onset is placed.", "The remaining notes are on the crystal's structure and ground state.", "Nearly all the compounds of Po from which the hull is built are copies of like elements' compounds, so a missing competing phase is likelier than usual.", "Without spin–orbit coupling, the gap in r²SCAN of a compound of Pb, Bi or Po can be far wider than the real one, as it is in PbTe and Bi₂Te₃.", "With spin–orbit coupling a gap in r²SCAN is usually too narrow, so it needn't be nearer the real one than the gap without."], "values": {"refractive_index_at_long_wavelengths": 2.17, "electronic_permittivity": 4.69, "refractive_index_at_589_nm": 2.27, "refractive_index_at_589_nm_by_polarisation": {"at 39° from c": 2.17, "at 39° from a": 2.31, "along b": 2.34}, "birefringence_at_long_wavelengths": 0.131, "birefringence_at_589_nm": 0.166, "abbe_number": 14, "onset_of_direct_absorption_at_1_per_μm_eV": 3.71, "onset_above_band_gap_eV": 0.18, "onset_of_direct_absorption_at_10_per_μm_eV": 3.77, "direct_absorption_at_589_nm_per_μm": 0, "efficiency_of_an_ideal_solar_cell_0.5_μm_thick_by_direct_absorption_percent": 0.5}, "structure": {"cell": {"a": 6.346, "b": 4.103, "c": 7.192, "beta": 89.46}, "sites": [["Li", "2e", 0.0676, 0.25, 0.3847], ["Po", "2e", 0.19, 0.25, 0.8767], ["O", "2e", 0.0254, 0.25, 0.6485], ["O", "2e", 0.9352, 0.25, 0.0838], ["Br", "2e", 0.4725, 0.25, 0.2684]], "relaxed_in": "r²SCAN", "starting_structure": "a guess, made by putting other elements into another crystal's structure, with its cell estimated from like compounds, by learned potentials and a fit to DFT's volumes"}, "ground_state": {"method": "r²SCAN", "program": "dft", "energy_above_hull_meV_per_atom": 0, "magnetic_order": "none"}, "notes_on_the_results": {"notes": ["Every transition is moved up by 0.60 eV, which without the coupling would make the least direct gap 4.38 eV, as in HSE06. The coupling narrows r²SCAN's least direct gap by 0.67 eV, to 3.11 eV, which the shift makes 3.71 eV. It narrows r²SCAN's band gap by 0.71 eV, and the same change turns the 4.23 eV in HSE06 into 3.53 eV.", "All polarisations reach 1 per μm together, at 3.71 eV.", "Up to 11 eV, the mean ε₂, smoothed by 0.1 eV, has peaks of 7.5 at 4.8 eV and 6.2 at 7.2 eV.", "Without the coupling, by the same functional and shift, absorption would reach 1 per μm at 4.38 eV, which is 0.15 eV above its band gap of 4.23 eV; the spread between polarisations would be 0.12 eV; the index at 589 nm would be 2.20; the Abbe number would be 18.9; a film's efficiency would be 0.0%."]}, "run_times": {"this_property": ["r²SCAN single point, 2 runs (10 atoms): 4 s (48 k-points) and 10 s (216 k-points) on 4 vCPUs (AMD EPYC).", "HSE06 single point with band energies (10 atoms, 45 k-points, bands at 11 k-points): 31 s on 16 vCPUs (Intel Xeon).", "r²SCAN+SOC single point with band energies (10 atoms, 48 k-points, with a search for the band edges over many further k-points): 2.2 min on 16 vCPUs (Intel Xeon).", "r²SCAN+SOC single point with independent-particle optics (10 atoms, 96 k-points, 2,592-point k-mesh for the optics, 76 empty bands): 33 min on 16 vCPUs (Intel Xeon).", "r²SCAN single point with independent-particle optics (10 atoms, 96 k-points, 2,592-point k-mesh for the optics, 38 empty bands): 2.7 min on 16 vCPUs (Intel Xeon).", "r²SCAN single point with independent-particle optics (10 atoms, 90 k-points, 38 empty bands, k·p interpolation between the k-points): 4.1 min on 4 vCPUs (Intel Xeon).", "Together these used 10 vCPU-hours."]}}